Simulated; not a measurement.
{"formula": "ScHfIrAu", "space_group": "P4mm", "property": "Mössbauer parameters", "of": {"nucleus": "193Ir"}, "method": {"name": "r²SCAN", "program": "dft", "known_error": "These runs use's own PAW data, which differ from the ground state's."}, "notes": ["Spin–orbit coupling is left out, which can move the gradients at and beside Hf, Ir and Au. In our tests it moved some heavy elements' by next to nothing, and Bi's in Bi₂Se₃ by over half."], "values": {"sites": {"Ir": {"isomer_shift_mm_per_s": 1.31, "quadrupole_splitting_mm_per_s": -1.13, "Vzz_1e21_V_per_m2": -7.3, "asymmetry": 0, "Vzz_axis": "along c"}}}, "structure": {"cell": {"a": 3.188, "c": 7.177}, "sites": [["Sc", "1a", 0, 0, 0], ["Hf", "1a", 0, 0, 0.4714], ["Ir", "1b", 0.5, 0.5, 0.2434], ["Au", "1b", 0.5, 0.5, 0.737]], "relaxed_in": "r²SCAN", "starting_structure": "a calculated one from the Alexandria database"}, "ground_state": {"method": "r²SCAN", "program": "dft", "energy_above_hull_meV_per_atom": 117, "magnetic_order": "none"}, "notes_on_the_results": {"notes": ["The parameters are for atoms at rest. Velocities are for the γ ray of 73 keV. The splitting has the sign of eQVzz, for the ground level's tabulated quadrupole moment Q of +751 mb (Stone, IAEA, INDC(NDS)-0833, 2021).", "By Löwdin's projections in the DFT code, Ir's d orbitals hold 8.04 electrons, and dxy + dx²−y² − (dxz + dyz)/2 − dz² is −0.05, with z along the axis of Vzz. These counts move charge from anions to cations, so they compare only between sites with like neighbours, and to about 0.03 electron. A positive imbalance makes Vzz more positive, but uneven p orbitals, which aren't counted, often outweigh it.", "The isomer shift is against Ir metal, from the density at the nucleus by a straight line that is fitted to the measured shifts of 7 sites. So few sites make the known error itself unsure, and five of them are complex ions, which we calculated in salts of our own choice."]}, "run_times": {"this_property": ["r²SCAN single point with electric field gradients (4 atoms, 13,750 k-points): 4.0 min on 4 vCPUs (Intel Xeon).", "r²SCAN single point with electric field gradients on a coarser k-mesh as a check (4 atoms, 5,184 k-points): 61 s on 4 vCPUs (Intel Xeon).", "r²SCAN single point (4 atoms, 2,890 k-points): 69 s on 4 vCPUs (Intel Xeon).", "Together these used 25 vCPU-minutes."]}}